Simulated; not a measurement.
{"formula": "Mg2O(SO4)", "space_group": "C2/m", "property": "orbital make-up of the electronic states", "method": {"name": "r²SCAN, with Löwdin's projections of the states", "program": "our DFT code", "known_error": "In our tests on 61 crystals, our DFT code and VASP agreed within 0.05 eV on a centre and 1 point on a share nine times in ten, but another choice of orbitals often changes a share by 10 to 60% of itself, and typically moves a centre by 0.1 eV, or by 0.3 for an early metal's d and 0.7 for a metal's p."}, "notes": ["Our DFT code projects the states on free atoms' orbitals, made orthogonal by Löwdin's method, and our own script averages over energy, so counts and shares are approximate.", "A shell's centre is the mean energy of the middle 80% of its filled states, over all its element's atoms, and its marks are the means around their 10% and 90% points. Its count includes its share of the bonds, so a formally empty shell has one too.", "What a shell has below the lowest energy that is counted, as in the 2s bands of N, O and F, is left out, so its count can be short.", "Energies are from the valence-band top, and states are counted down to −12 eV. A shell may have gaps between its marks, so its centre is a mean and needn't be a level. Weight in a distant band can pull a mark far out, and the centre too.", "The shares of the highest filled and the lowest empty state are means over any states that are degenerate with them. Those within 0.3 eV can differ, since a flatter band nearby can outweigh that state.", "The remaining notes are on the crystal's structure and ground state.", "The gap in r²SCAN is typically 20 to 30% too narrow, by our tests."], "caution": "Some of these results are doubtful; see the notes after them.", "structure": {"cell": {"a": 9.616, "b": 6.316, "c": 7.85, "beta": 122.18}, "sites": [["Mg", "4e", 0.25, 0.25, 0], ["Mg", "4i", 0.0714, 0, 0.2095], ["S", "4i", 0.3839, 0, 0.7054], ["O", "4i", 0.1578, 0, 0.0384], ["O", "4i", 0.2666, 0, 0.4891], ["O", "4i", 0.2977, 0, 0.8158], ["O", "8j", -0.0089, 0.3095, 0.7639]], "relaxed_in": "r²SCAN", "starting_structure": "a calculated one from the Open Quantum Materials Database"}, "values": {"filled_shells": {"S 3p": {"electrons_per_atom": 1.2, "centre_eV": -6.98, "lower_mark_eV": -7.4, "upper_mark_eV": -4.2}, "O 2p": {"electrons_per_atom": 5.1, "centre_eV": -2.99, "lower_mark_eV": -7.4, "upper_mark_eV": -0.7}}, "shares_within_0.3_eV_of_the_valence_band_top_percent": {"O 2p": 96, "the rest": 4}, "shares_within_0.3_eV_of_the_conduction_band_bottom_percent": {"O 2p": 3, "the rest": 97}, "shares_of_the_highest_filled_state_percent": {"O 2p": 97, "the rest": 3}, "shares_of_the_lowest_empty_state_percent": {"O 2p": 2, "the rest": 98}}, "ground_state": {"method": "r²SCAN", "program": "our DFT code", "energy_above_hull_meV_per_atom": 50, "magnetic_order": "none"}, "notes_on_the_results": {"notes": ["The rest of the states lies in shells that aren't named, such as most elements' outer s, or in no orbital, as between the atoms. At the conduction-band bottom it is so large that the named shells are a poor description. Most metals' empty p shells aren't projected on, so their neighbours' counts and shares take in part of that weight."]}, "run_times": {"this_property": ["Our DFT code, r²SCAN single point with density of states (16 atoms, 5×5×5 k-mesh, 12×12×12 k-mesh for the density of states): 39 s on 16 vCPUs (AMD EPYC)."]}}